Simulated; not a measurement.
{"defect": "interstitial H", "place": "8.0 Å into the In₀.₅Ga₀.₅As from interface 2, the lower (110) face of In₀.₅Ga₀.₅As under Al₂O₃", "stack": "Al₂O₃ on In₀.₅Ga₀.₅As(110)", "series": ["interstitial H in a stack of Al₂O₃ on In₀.₅Ga₀.₅As(110), by its depth at interface 1, the upper (110) face of In₀.₅Ga₀.₅As under Al₂O₃"], "model": "The clean cell has 262 atoms and is 11.8 × 12.5 Å in the plane. It repeats 18 Å of In₀.₅Ga₀.₅As and 12 Å of amorphous Al₂O₃, with no vacuum. The cell is a periodic stack of 18 Å of In₀.₅Ga₀.₅As(110), at its own r²SCAN lattice in the plane, and 12 Å of amorphous Al₂O₃, of about 3.2 g/cm³. The alloy is ordered, with In and Ga in alternate (110) planes, and Ga in the outer ones. The channel's two faces have 8 Ga–O, 4 As–Al, 2 Ga–H and 2 As–H bonds. The film has just enough oxygen to close every shell. The learned potentials NEP89 and PET-MAD melted the film and cooled it over about 110 ps, with restraints that kept the faces' chosen bonds, the layers and a small dipole, and kept it from crystallising. It was chosen from several such quenches for a clean gap and a weak field in the channel, in r²SCAN. r²SCAN made and undid 12 defects in it, to let it settle, and relaxed its atoms and its period. A real interface has many local structures, and this is only one model. Its faces' As was allowed to bond to the film's metal but not to O, which sets a large dipole. Six As and two Ga atoms there are threefold. In HSE06 the film's bands, and probably its defects' levels with them, lie 1.5 eV lower against the channel than on a cation-terminated (001) face, and the barrier for electrons is 1.2 eV in place of 2.8. Measured barriers are nearer the latter.", "method": "Plane-wave PAW DFT in our DFT code, with waves that fade out about a cutoff of 510 eV and end at 561, the one k-point (¼, ¼, ¼) and 0.01 eV of Gaussian smearing. The meta-GGA r²SCAN and the screened hybrid HSE06 each relaxed all the atoms, at a fixed lattice. The learned potential PET-MAD, which knows no charge, relaxed 68 starts near this site and proposed 30 forms. Rough neutral single points, and then the relaxed states' orbitals, suggested which charges could be stable with the Fermi level between about -0.3 and 1.1 eV on HSE06's scale below. No charge past ±4 was tried, nor past ±2 in a cell that differs from the clean one only by an O atom or an added H. r²SCAN relaxed the likeliest forms, and some that were built by rule, with the charge +1, 0 or −1. In each charge that it held, it also relaxed any new form among the lowest two that another learned potential found from those forms and 32 or more distortions. That search had two rounds, whose starts and forms are counted together, repeats included. The second had more and other distortions, and handed up to twice as many forms to r²SCAN. HSE06 relaxed the lowest of them and further starts, with the charge +1, 0 or −1. Each charge's lowest state was then solved again, in every functional, with a free spin and a search for lower electronic states. A charge counts only if it stays at the defect. Its periodic images are removed by this study's own solution of Komsa and Pasquarello's model, with a Gaussian charge and a fitted dipole between layers of calculated permittivity, lined up at the far atoms. As a check, HSE06 relaxed each state again in a cell of twice the area, without that search. A layer's band edges are calculated apart, in the same functional on a k-mesh, and lined up by the potential at its inner atoms. They are the bulk material's, and lack a thin layer's confinement, though a monolayer's are those of the lone sheet. A crystal's have r²SCAN's shift from spin–orbit coupling, which nothing else has, and a glass's lie in the tails of its bands. No energy has vibrations or temperature.", "known_errors": "Against 10 measured levels of dangling bonds at Si and SiC under SiO₂, HSE06 was 0.58 eV off on average (28% of the gap). That failed our check, as it did no better between like cases than predicting no change. On Si its +1/0 levels were on average 0.31 eV too low (28%), and its 0/−1 levels 0.13 eV too high (12%). On SiC those of a C adatom over a second-layer C, which may not be the measured centre, were 2.01 eV too high (62%). Against 46 measured levels of main-group defects in bulk crystals, placed in the middle of such stacks' channels, HSE06 gave a value for 43, and was 0.13 eV off on average (7% of the gap). That missed our marks, but beat predicting no change between like cases. Against 24 measured levels of transition metals placed likewise, HSE06 was 0.18 eV off on average (13% of the gap). That passed our check. Against 9 measured levels in insulators, which are less surely assigned, HSE06 gave a value for 7, and was 0.54 eV off on average (8% of the insulator's calculated gap), mostly too low. That missed our marks, but beat predicting no change between like cases. Against 36 measured valence offsets at insulators, HSE06 was 0.73 eV off on average (36% of their size), mostly too low. That missed our marks, but beat predicting no change between like cases. HSE06's isotropic hyperfine couplings were a median of 22% from 9 measured ones. That missed our marks, but beat predicting no change between like cases. This stack's HSE06 barrier for holes from In₀.₅Ga₀.₅As into amorphous Al₂O₃, as a mean over its interfaces, is 1.04 eV (39%) over one laboratory's measurement. This stack's HSE06 barrier for electrons from the valence edge of In₀.₅Ga₀.₅As into amorphous Al₂O₃, as a mean over its interfaces, is 1.63 eV (48%) under the median of 2 laboratories' measurements. A 4×4 k-mesh moved r²SCAN's formation energies of seven defects by up to 0.03 eV (about 1%) in a stack on Si that is 12 Å wide, and a Si vacancy's by 0.18 eV (about 5%) in one of 11 Å. The search for forms had one round unless the method says two, and it can miss a lower one, above all in a glass. After one round, a harder search put some charge over 0.1 eV lower in r²SCAN in 18 of 70 random defects, by 0.55 eV on average (19% of those formation energies) and up to 1.3. After two, a third round did so in 8 of 50 others, by 0.47 eV on average (23% of those formation energies) and up to 1.0. A state with fewer than two unpaired electrons had our DFT code's light search for lower electronic states, and its standard one lowered none of 180 such states. In 139 defects, VASP's r²SCAN levels on the same structures differed by 0.02 eV on average (0.8% of the first layer's HSE06 gap).", "notes": ["In charge +1 the atoms ended in different forms in HSE06 and r²SCAN, so part of their difference is one of structure.", "At a level outside the gap of In₀.₅Ga₀.₅As, one of the two charges would in time give its carrier to those bands. It stays at the defect here, since this thin cell's gap is wider or its own atoms hold it."], "conventions": "Edges, levels and orbitals count from each functional's own valence edge of In₀.₅Ga₀.₅As, where that layer comes nearest to the defect. A formation energy has the Fermi level there, and exchanges atoms with H₂ molecules. Atoms keep their numbers in the clean stack. The near atoms' places count from the defect's centre, with z across the layers. Each is at its periodic image nearest that, so a bond may cross the cell's edge. An IAO charge is an atom's charge in our DFT code's intrinsic atomic orbitals. A distortion includes any shift of whole layers against each other, which so small a cell can exaggerate.", "band_edges_eV": {"HSE06": {"In₀.₅Ga₀.₅As": {"valence": 0.0, "conduction": 0.52}, "amorphous Al₂O₃": {"valence": -3.36, "conduction": 2.08}}, "HISS": {"In₀.₅Ga₀.₅As": {"valence": 0.0, "conduction": 0.84}, "amorphous Al₂O₃": {"valence": -3.92, "conduction": 2.59}}, "TASK": {"In₀.₅Ga₀.₅As": {"valence": 0.0, "conduction": 0.83}, "amorphous Al₂O₃": {"valence": -2.95, "conduction": 3.16}}, "r²SCAN": {"In₀.₅Ga₀.₅As": {"valence": 0.0, "conduction": 0.19}, "amorphous Al₂O₃": {"valence": -2.72, "conduction": 1.66}}, "G₀W₀ from HSE06, in the bulk crystal, on HSE06's scale, with no like correction to the defect's levels": {"known_error": "G₀W₀'s edges aren't shown to be better than the hybrids'. It has no vertex terms or vibrations, its gap of Si is 1.41 eV, or 26% over the 1.12 measured at room temperature, and a start from r²SCAN made seven crystals' gaps 6 to 15% narrower.", "In₀.₅Ga₀.₅As": {"valence": -0.53, "conduction": 0.14}}}, "lowest held charges as the Fermi level rises through the gap of In₀.₅Ga₀.₅As": {"HSE06": ["+1"], "HISS": ["+1"], "TASK": ["+1", "−1"], "r²SCAN": ["+1"]}, "charge_transition_levels": [{"charges": "+1/0", "eV": {"HSE06": 1.08, "HISS": 1.25, "TASK": 1.05, "r²SCAN": 0.79}, "against In₀.₅Ga₀.₅As": {"over the conduction edge": ["HSE06", "HISS", "TASK", "r²SCAN"]}, "in_HSE06": {"both_charges_can_be_the_lowest": false, "mass_weighted_distortion_angstrom_root_u": 3.4, "from the edges of In₀.₅Ga₀.₅As, eV": {"over_valence": 1.08, "under_conduction": -0.56}, "from the edges of amorphous Al₂O₃, eV": {"over_valence": 4.44}, "at the fixed atoms of charge 0": {"vertical_level_eV": 0.69, "relaxation_energy_eV": 0.39}, "eV in a cell of twice the area": 1.07}}, {"charges": "+1/−1", "eV": {"HSE06": 0.71, "HISS": 0.91, "TASK": 0.61, "r²SCAN": 0.49}, "against In₀.₅Ga₀.₅As": {"over the conduction edge": ["HSE06", "HISS", "r²SCAN"], "in the gap": ["TASK"]}, "in_HSE06": {"both_charges_can_be_the_lowest": true, "mass_weighted_distortion_angstrom_root_u": 15.1, "note": "The two charges differ in their bonds, so the distortion and any relaxation energy include that rebonding, which may have a barrier.", "from the edges of In₀.₅Ga₀.₅As, eV": {"over_valence": 0.71, "under_conduction": -0.19}, "from the edges of amorphous Al₂O₃, eV": {"over_valence": 4.07, "under_conduction": 1.37}, "eV in a cell of twice the area": 0.69}}, {"charges": "0/−1", "eV": {"HSE06": 0.34}, "against In₀.₅Ga₀.₅As": {"in the gap": ["HSE06", "HISS", "TASK"], "over the conduction edge": ["r²SCAN"]}, "in_HSE06": {"both_charges_can_be_the_lowest": false, "mass_weighted_distortion_angstrom_root_u": 14.9, "note": "The two charges differ in their bonds, so the distortion and any relaxation energy include that rebonding, which may have a barrier.", "from the edges of In₀.₅Ga₀.₅As, eV": {"over_valence": 0.34, "under_conduction": 0.18}, "from the edges of amorphous Al₂O₃, eV": {"over_valence": 3.7, "under_conduction": 1.74}, "eV in a cell of twice the area": 0.3}}], "U = E(q+1) + E(q−1) − 2E(q), in eV, by q": {"0": {"HSE06": -0.74}}, "charge_states": [{"charge": "+1", "formation_energy_eV": {"HISS": 0.55, "r²SCAN": 0.85}, "in_HSE06": {"net_spin_moment_mu_B": 0, "atoms": [{"atom": "H263", "bonds_angstrom": {"As39": 1.532}, "iao_charge": -0.04}, {"atom": "As39", "bonds_angstrom": {"H263": 1.532, "Ga28": 2.484, "In43": 2.634, "In46": 2.638}, "bond_angles_degrees": [101.3, 101.3, 104.3, 110.7, 116.9, 119.0], "iao_charge": -0.01, "iao_charge_in_the_clean_stack": -0.17}, {"atom": "Ga50", "bonds_angstrom": {"As62": 2.422, "As49": 2.437, "As51": 2.437}, "bond_angles_degrees": [117.5, 117.8, 120.5], "iao_charge": 0.21, "iao_charge_in_the_clean_stack": 0.11}], "new_bonds_angstrom": {"As39–H263": 1.53}, "broken_bonds_angstrom": {"As39–Ga50": 3.53}, "largest_move_of_a_host_atom_angstrom": {"within 5 Å": 0.56, "beyond": 0.15}, "included_correction_for_periodic_images_eV": 0.05, "near_atoms_angstrom": {"H263": [-0.13, 0.06, -0.15], "As39": [0.79, -0.02, -1.37], "Ga50": [-1.14, -0.02, 1.59], "As49": [-2.25, 2.09, 1.08], "In46": [2.23, -2.19, -0.97], "As51": [-2.24, -2.15, 1.09], "In43": [2.26, 2.15, -1.05], "Ga28": [-0.86, 0.01, -3.22], "As62": [0.56, -0.02, 3.31], "As38": [0.56, 4.12, -0.98], "As25": [-2.17, -2.1, -3.11], "As41": [0.56, -4.19, -0.99], "Ga53": [-0.81, 4.14, 1.08], "In72": [2.15, 2.08, 3.18], "As29": [-2.21, 2.08, -3.16], "In67": [2.13, -2.11, 3.21], "As55": [3.75, 2.04, 1.1]}}, "change of HSE06's formation energy in a cell of twice the area, eV": 0.0, "higher_forms_without_the_electronic_search": {"r²SCAN": [{"eV_higher": 0.08, "net_spin_moment_mu_B": 0, "new_bonds_angstrom": {"As39–H263": 1.53, "In43–H263": 2.07}, "broken_bonds_angstrom": {"As39–In43": 3.5}}]}}, {"charge": "0", "formation_energy_eV": {"HSE06": 1.75, "HISS": 1.8, "r²SCAN": 1.64}, "in_HSE06": {"net_spin_moment_mu_B": 1, "atoms": [{"atom": "H263", "bonds_angstrom": {"As39": 1.712, "Ga50": 1.719}, "bond_angles_degrees": [174.5], "iao_charge": -0.06}, {"atom": "As39", "bonds_angstrom": {"H263": 1.712, "Ga28": 2.44, "In43": 2.598, "In46": 2.6}, "bond_angles_degrees": [96.5, 97.1, 106.3, 111.8, 118.4, 120.7], "iao_charge": -0.1, "iao_charge_in_the_clean_stack": -0.17}, {"atom": "Ga50", "bonds_angstrom": {"H263": 1.719, "As62": 2.45, "As49": 2.475, "As51": 2.478}, "bond_angles_degrees": [101.3, 102.0, 107.2, 113.6, 114.3, 116.3], "iao_charge": 0.08, "iao_charge_in_the_clean_stack": 0.11}], "new_bonds_angstrom": {"As39–H263": 1.71, "Ga50–H263": 1.72}, "broken_bonds_angstrom": {"As39–Ga50": 3.43}, "largest_move_of_a_host_atom_angstrom": {"within 5 Å": 0.62, "beyond": 0.2}, "hirshfeld_spins": {"As39": 0.3, "Ga50": 0.19, "H263": 0.05}, "hyperfine_couplings_MHz": [{"atom": "Ga50", "isotope": "Ga-69", "isotropic": 1190.0, "principal_values": [1130.8, 1131.8, 1307.3]}, {"atom": "As39", "isotope": "As-75", "isotropic": 393.3, "principal_values": [283.4, 286.2, 610.2]}, {"atom": "As62", "isotope": "As-75", "isotropic": 105.8, "principal_values": [95.0, 99.5, 123.0]}, {"atom": "As51", "isotope": "As-75", "isotropic": 76.2, "principal_values": [66.1, 68.0, 94.5]}], "localised_orbitals": [{"eV": 0.74, "spin": "up", "filling": 1.0, "largest_shares": {"As39": 0.24, "H263": 0.15, "Ga50": 0.12, "As49": 0.04}}], "included_correction_for_periodic_images_eV": 0.0, "near_atoms_angstrom": {"H263": [0.0, 0.0, 0.0], "As39": [0.85, -0.02, -1.48], "Ga50": [-0.99, -0.01, 1.4], "In46": [2.23, -2.17, -1.0], "As49": [-2.28, 2.08, 1.11], "In43": [2.25, 2.13, -1.08], "As51": [-2.26, -2.13, 1.12], "Ga28": [-0.84, 0.01, -3.24], "As62": [0.5, -0.02, 3.35], "As38": [0.54, 4.1, -0.98], "As41": [0.55, -4.18, -0.99], "In72": [2.11, 2.05, 3.18], "As25": [-2.17, -2.1, -3.11], "Ga53": [-0.86, 4.12, 1.08], "In67": [2.1, -2.08, 3.22], "As55": [3.72, 2.04, 1.09], "As29": [-2.21, 2.07, -3.16]}}, "change of HSE06's formation energy in a cell of twice the area, eV": 0.0, "higher_forms_without_the_electronic_search": {"r²SCAN": [{"eV_higher": 0.09, "net_spin_moment_mu_B": 1, "new_bonds_angstrom": {"As49–H263": 1.71, "Ga50–H263": 1.7}, "broken_bonds_angstrom": {"As49–Ga50": 3.41}}, {"eV_higher": 0.21, "net_spin_moment_mu_B": 1, "new_bonds_angstrom": {"As39–H263": 1.58}}]}}, {"charge": "−1", "formation_energy_eV": {"HSE06": 2.09, "HISS": 2.37, "r²SCAN": 1.83}, "in_HSE06": {"net_spin_moment_mu_B": 0, "atoms": [{"atom": "H263", "bonds_angstrom": {"Ga53": 1.655}, "iao_charge": -0.19}, {"atom": "Ga53", "bonds_angstrom": {"H263": 1.655, "As38": 2.45, "As54": 2.472, "As49": 2.478}, "bond_angles_degrees": [88.9, 89.4, 90.8, 117.8, 118.4, 123.8], "iao_charge": 0.1, "iao_charge_in_the_clean_stack": 0.1}, {"atom": "As65", "bonds_angstrom": {"Ga75": 2.433, "In72": 2.593, "In69": 2.594}, "bond_angles_degrees": [99.1, 101.5, 101.8], "iao_charge": -0.23, "iao_charge_in_the_clean_stack": -0.17}], "new_bonds_angstrom": {"Ga53–H263": 1.65, "H110–Al204": 1.91}, "broken_bonds_angstrom": {"Ga53–As65": 3.02}, "largest_move_of_a_host_atom_angstrom": {"within 5 Å": 0.84, "beyond": 1.11}, "included_correction_for_periodic_images_eV": 0.03, "near_atoms_angstrom": {"As39": [0.49, -0.04, -0.94], "Ga50": [-0.88, -0.09, 1.15], "In43": [2.14, 2.0, -0.98], "In46": [2.09, -2.12, -0.92], "Ga28": [-0.88, -0.01, -3.01], "As49": [-2.3, 1.91, 1.12], "As62": [0.5, -0.07, 3.21], "As51": [-2.25, -2.14, 1.09], "As38": [0.6, 4.08, -1.06], "In72": [2.0, 2.08, 3.18], "Ga53": [-1.36, 4.08, 0.41], "As25": [-2.22, -2.12, -3.06], "As55": [3.68, 2.0, 1.14], "As41": [0.51, -4.21, -0.95], "As29": [-2.24, 2.05, -3.14], "In67": [2.08, -2.14, 3.22], "H263": [-2.37, 4.07], "As65": [0.35, 4.06, 2.91], "Ga75": [-0.76, 4.06, 5.07], "As54": [-2.29, -6.19, 1.08], "In69": [2.02, 6.03, 3.17]}}, "change of HSE06's formation energy in a cell of twice the area, eV": -0.05, "higher_forms_without_the_electronic_search": {"HSE06": [{"eV_higher": 0.21, "net_spin_moment_mu_B": 0, "new_bonds_angstrom": {"In37–H263": 2.01, "In42–H263": 2.14, "H110–Al204": 1.92}}], "r²SCAN": [{"eV_higher": 0.07, "net_spin_moment_mu_B": 0, "new_bonds_angstrom": {"Ga27–H263": 1.65, "H110–Al204": 1.93}, "broken_bonds_angstrom": {"As17–Ga27": 3.02}}, {"eV_higher": 0.2, "net_spin_moment_mu_B": 0, "new_bonds_angstrom": {"In37–H263": 2.01, "In42–H263": 2.08, "H110–Al204": 1.92}}, {"net_spin_moment_mu_B": 0, "new_bonds_angstrom": {"Ga2–O116": 2.29, "Ga50–H263": 1.55, "H110–Al204": 1.91}, "broken_bonds_angstrom": {"As39–Ga50": 4.17}}, {"eV_higher": 0.78, "net_spin_moment_mu_B": 0, "new_bonds_angstrom": {"As49–H263": 1.6, "H110–Al204": 1.92}}, {"eV_higher": 0.88, "net_spin_moment_mu_B": 0, "new_bonds_angstrom": {"Ga50–H263": 1.54}, "broken_bonds_angstrom": {"As49–Ga50": 4.0}}, {"eV_higher": 0.91, "net_spin_moment_mu_B": 0, "new_bonds_angstrom": {"Ga53–H263": 1.54}, "broken_bonds_angstrom": {"As49–Ga53": 4.01}}]}}], "agreement_of_the_functionals": {"formation_energies_of_one_sign": "3 of 3"}, "levels_in_a_second_code_eV": {"about": "Single points in VASP 6.6.1, at 600 eV in r²SCAN and 450 eV in HSE06, on the same structures, in the lowest of the spins tried and with no test of where the charge lies, with the same correction, and lined up with our DFT code's band edges by the middle of the clean cell's gap.", "r²SCAN": {"+1/0": 0.78, "+1/−1": 0.49}}, "run_times": ["r²SCAN relaxation in our DFT code, 13 runs (262 to 263 atoms): 150 to 1,095 s each on 16 vCPUs (AMD EPYC, AMD EPYC 9755, Intel Xeon, Intel Xeon 6975P-C).", "search of the defect's forms with the learned potential PET-MAD, 2 runs (263 atoms): 269 to 324 s each on 16 vCPUs (AMD EPYC, Intel Xeon).", "r²SCAN single point with a search for lower states in our DFT code (262 atoms): 126 s on 32 vCPUs (AMD EPYC).", "r²SCAN rough single points on the proposed forms in our DFT code, 8 runs (263 atoms): 141 to 341 s each on 16 vCPUs (AMD EPYC, Intel Xeon, Intel Xeon 6975P-C).", "r²SCAN relaxation in our DFT code, 4 runs (263 atoms): 444 to 734 s each on 32 vCPUs (AMD EPYC 9755, Intel Xeon).", "relaxations with a learned potential, and not DFT, 6 runs (263 atoms): 5 to 6 s each on one shared H100.", "r²SCAN relaxation in our DFT code, 11 runs (262 to 263 atoms): 13 to 39 s each on one H100.", "r²SCAN single point with a search for lower states in our DFT code, 4 runs (263 atoms): 15 to 19 s each on one H100.", "HSE06 relaxation in our DFT code, 2 runs (262 to 524 atoms): 30 to 64 s each on one H200.", "HSE06 single point with a search for lower states in our DFT code (262 atoms): 59 s on one H200.", "HSE06 relaxation in our DFT code, 8 runs (263 to 525 atoms): 23 to 119 s each on one H100.", "HSE06 single point with a search for lower states in our DFT code, 4 runs (263 atoms): 54 to 78 s each on one H100.", "HISS single point with a search for lower states in our DFT code, 4 runs (262 to 263 atoms): 71 to 103 s each on one H100.", "TASK single point with a search for lower states in our DFT code, 3 runs (263 atoms): 15 to 26 s each on one H100.", "TASK single point with a search for lower states in our DFT code (262 atoms): 118 s on 32 vCPUs (AMD EPYC)."]}